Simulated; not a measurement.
{"formula": "Eu2Cu(SO4)2(OH)4", "space_group": "P2_1/c", "property": "magnetic moments under pressure", "method": {"name": "r²SCAN, from cells of slightly less and more volume with the shape and atoms relaxed, at 0 K", "program": "dft", "known_error": "In our tests of r²SCAN on three strongly magnetic metals, the net moment's fall with pressure was within 12% of the measured one in two of them, but three times too small in YFe₂, and in 29 crystals whose d ln m/d ln V was 1 or more, another meta-GGA found no magnetic order in half, and typically differed by a factor of two in the rest."}, "notes": ["The remaining notes are on the crystal's structure and ground state.", "r²SCAN can make the volume of a compound of divalent Eu 5% too small. It also binds trivalent Eu too weakly, by about 0.6 eV for each Eu atom beyond its usual error, in our test against measurement.", "r²SCAN can give a metal moments that are too large, or that the real one lacks, and can choose the wrong order."], "caution": "The crystal's structure or ground state is in some doubt; see the notes after the results.", "structure": {"cell": {"a": 6.384, "b": 6.846, "c": 10.782, "beta": 98.36}, "sites": [["Eu", "4e", 0.0763, 0.005, 0.3217], ["Cu", "2a", 0, 0, 0], ["H", "4e", 0.2382, 0.7137, 0.6152], ["H", "4e", 0.2754, 0.6106, 0.394], ["S", "4e", 0.36, 0.1734, 0.6303], ["O", "4e", 0.097, 0.6792, 0.63], ["O", "4e", 0.1261, 0.6467, 0.3788], ["O", "4e", 0.2067, 0.0487, 0.5448], ["O", "4e", 0.2474, 0.202, 0.742], ["O", "4e", 0.3982, 0.1432, 0.0699], ["O", "4e", 0.4464, 0.5616, 0.8314]], "relaxed_in": "r²SCAN", "starting_structure": "a measured one from the Crystallography Open Database"}, "values": {"log_moment_slope_with_log_volume": 0.0, "hydrostatic_bulk_modulus_GPa": 65.6}, "ground_state": {"method": "r²SCAN", "program": "dft", "energy_above_hull_meV_per_atom": 0, "magnetic_order": "ferromagnetic", "kind_of_order_is_decided_in_this_method": false}, "notes_on_the_results": {"notes": ["With 2% less and more volume (steps of 0.02 in ln V), and the shape and atoms relaxed, in the same magnetic order, the pressure changes by +1.37 and −1.25 GPa, which is a bulk modulus of 65.6 GPa. Each 1% of volume changes a by 0.32%, b by 0.45% and c by 0.24%, and the angles too.", "The integral of the spin density's size, which is 0.63 μB per atom, changes by −0.01% when squeezed and by +0.01% when stretched, so d ln m/d ln V is 0.00. The net moment doesn't change.", "The remaining notes are on the crystal's structure and ground state.", "Its Eu has a moment of about 6 μB, which marks it as trivalent, or nearly so. The real trivalent ion has no moment in its ground state, since its orbital moment, which is left out here, cancels its spin. r²SCAN also puts its one empty majority-spin 4f level at or just above the Fermi level, which closes any real gap or makes it far too narrow.", "The magnetic order is undecided, since the lowest states are too close to rank with confidence.", "The ground state's Fermi level lies about 0.3 eV above a gap of about 0.3 eV, with 2 electrons between them for every 42 atoms, and about 0.4 eV below a gap of about 0.6 eV, with 4 holes between them for every 42 atoms. r²SCAN puts europium's filled 4f states too high, which often closes a gap, and then makes its magnetic order unreliable. In that functional the crystal's electrons nearly fill whole bands, so the real one may well be a semiconductor."]}, "run_times": {"this_property": ["r²SCAN relaxation in a fixed cell, 9 runs (42 atoms, 192 k-points, spin-polarised): from 1.8 min (2 steps) to 4.8 min (7 steps) on 16 vCPUs (AMD EPYC), summing to 31 min."]}}